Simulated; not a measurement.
{"formula": "LaPd6Au5", "space_group": "Immm", "property": "plasma frequency and Fermi velocity", "method": {"name": "r²SCAN", "program": "The DFT code and BoltzTraP2 26.3.1", "known_error": "In our tests on 28 metals, its plasma frequencies missed the measured ones by 13% in the median and were mostly too high, most of all in the magnets Fe and FeSn, at 1.7 and 2.6 times the measured."}, "notes": ["BoltzTraP2 interpolated the bands from 454 irreducible k-points. The sums over the Fermi surface are at 300 K, without spin–orbit coupling. The plasma frequency is Drude's, unscreened. All electrons are taken to have one mean free path λ, which isn't calculated. Correlations that make electrons heavier are left out."], "structure": {"cell": {"a": 4.346, "b": 7.417, "c": 12.872}, "sites": [["La", "2a", 0, 0, 0], ["Pd", "4h", 0, 0.2331, 0.5], ["Pd", "8l", 0, 0.258, 0.1696], ["Au", "2d", 0.5, 0, 0.5], ["Au", "4i", 0, 0, 0.3294], ["Au", "4j", 0.5, 0, 0.1667]], "relaxed_in": "r²SCAN", "starting_structure": "a calculated one from the Alexandria database"}, "values": {"plasma_frequency_eV": 3.85, "rms_fermi_velocity_1e5_m_per_s": 6.43, "resistivity_times_mean_free_path_1e-16_ohm_m2": 22.5, "lowest_plasma_frequency_eV": 3.44, "highest_plasma_frequency_eV": 4.34, "resistivity_times_mean_free_path_along_best_axis_1e-16_ohm_m2": 18.1, "resistivity_times_mean_free_path_along_worst_axis_1e-16_ohm_m2": 28.4}, "ground_state": {"method": "r²SCAN", "program": "dft", "energy_above_hull_meV_per_atom": 36, "magnetic_order": "none"}, "notes_on_the_results": {"notes": ["The plasma frequency is 4.34 eV along b, 3.71 along a and 3.44 along c, with a root mean square of 3.85. On their own k-mesh, these sums have 0.24 states per eV and atom at the Fermi level.", "The resistivity times λ is 18.1 × 10⁻¹⁶ Ω m² along b, 23.5 along a and 28.4 along c, with a harmonic mean of 22.5."]}, "run_times": {"this_property": ["r²SCAN single point with band energies, 5 runs (12 atoms, 243 k-points): from 8 s (bands at 77 k-points) to 30 s (bands at 454 k-points) on 16 vCPUs (AMD EPYC), summing to 99 s.", "BoltzTraP2, band interpolation and Boltzmann transport, 3 runs (12 atoms): from 6 s (5 bands, 188 irreducible k-points) to 7 s (4 bands, 77 irreducible k-points) on 4 vCPUs (Intel Xeon), summing to 19 s.", "Together these used 28 vCPU-minutes."]}}